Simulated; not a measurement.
{"formula": "Cs2TlCuBr5", "space_group": "Cmc2_1", "property": "Bader charges", "method": {"name": "r²SCAN+U+rVV10 (U = 3 eV on Cu), with Bader's analysis of the density", "program": "our DFT code", "known_error": "In our tests on over 100 crystals, our DFT code's and VASP's mean charges of an element differed by 0.01 e in the median, and by about 0.3 e at most, in perchlorates, where our DFT code's match a calculation with all the electrons."}, "notes": ["Sites are numbered by element in the order of the structure's list, and are given only where an element's atoms differ by 0.05 e or more.", "A Bader charge is not an oxidation state: in a salt it's usually smaller, and in an alloy it also counts how the atoms share the space.", "Our own script averages the atoms' charges, and gives any maximum of the density on a bond between two like atoms of a non-metal or metalloid to those atoms.", "The values leave out spin–orbit coupling.", "The remaining notes are on the crystal's structure and ground state.", "r²SCAN+U+rVV10 can choose the wrong magnetic order, or give one to a crystal that really has none."], "caution": "The crystal's structure or ground state is in some doubt; see the notes after the results.", "values": {"mean_charges_e": {"Cs": 0.84, "Tl": 0.84, "Cu": 0.56, "Br": -0.61}, "charges_of_unlike_sites_e": {"Br1": -0.53, "Br2": -0.61, "Br3": -0.6, "Br4": -0.65, "Br5": -0.67}, "mean_basin_volumes_Å3": {"Cs": 37.7, "Tl": 26.6, "Cu": 16.4, "Br": 40.2}}, "structure": {"cell": {"a": 4.461, "b": 19.55, "c": 14.842}, "sites": [["Cs", "4a", 0, 0.1172, 0], ["Cs", "4a", 0, 0.1352, 0.3577], ["Tl", "4a", 0, 0.1901, 0.6657], ["Cu", "4a", 0, 0.4497, 0.2867], ["Br", "4a", 0, 0.036, 0.7059], ["Br", "4a", 0, 0.3022, 0.0301], ["Br", "4a", 0, 0.323, 0.3133], ["Br", "4a", 0, 0.3382, 0.6774], ["Br", "4a", 0, 0.4911, 0.9268]], "relaxed_in": "r²SCAN+U+rVV10 (U = 3 eV on Cu)", "starting_structure": "a calculated one from the Alexandria database"}, "ground_state": {"method": "r²SCAN+U+rVV10", "program": "our DFT code", "energy_above_hull_meV_per_atom": 76, "magnetic_order": "antiferromagnetic"}, "notes_on_the_results": {"notes": ["The remaining notes are on the crystal's structure and ground state.", "The ground state's band edges weren't searched for again with spin–orbit coupling, so its gap with that may be too wide.", "Where a spin is spread over several atoms, as here, the gap in r²SCAN+U+rVV10 was mostly from a tenth to nearly all of HSE06's in our tests."]}, "run_times": {"this_property": ["Our DFT code, r²SCAN+U+rVV10 single point with Bader charges (36 atoms, 40 k-points, spin-polarised): 88 s on 16 vCPUs (AMD EPYC)."]}}